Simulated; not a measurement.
{"formula": "Ca6GaGe2", "space_group": "Immm", "property": "orbital make-up of the electronic states", "method": {"name": "r²SCAN, with Löwdin's projections of the states", "program": "our DFT code", "known_error": "In our tests on 61 crystals, our DFT code and VASP agreed within 0.05 eV on a centre and 1 point on a share nine times in ten, but another choice of orbitals often changes a share by 10 to 60% of itself, and typically moves a centre by 0.1 eV, or by 0.3 for an early metal's d and 0.7 for a metal's p."}, "notes": ["Our DFT code projects the states on free atoms' orbitals, made orthogonal by Löwdin's method, and our own script averages over energy, so counts and shares are approximate.", "A shell's centre is the mean energy of the middle 80% of its filled states, over all its element's atoms, and its marks are the means around their 10% and 90% points. Its count includes its share of the bonds, so a formally empty shell has one too.", "Energies are from the Fermi level, and states are counted down to −17 eV. A shell may have gaps between its marks, so its centre is a mean and needn't be a level. Weight in a distant band can pull a mark far out, and the centre too.", "Densities of states are of both spins, and are converged to about 5%, except beside narrow peaks and in dips. Those at the Fermi level are averaged over about 0.1 eV, so beside a steep edge they take in its tail.", "The rest of the states lies in shells that aren't named, such as most elements' outer s, or in no orbital, as between the atoms. Most metals' empty p shells aren't projected on, so their neighbours' counts and shares take in part of that weight.", "The empty d shell of Ca is projected on for the shares, and not for the counts.", "The d shell of Ca is wide enough to take in part of the neighbours' states, so its weight at the Fermi level can be too high."], "caution": "The crystal's structure or ground state is in some doubt; see the notes after the results.", "structure": {"cell": {"a": 9.824, "b": 9.945, "c": 10.785}, "sites": [["Ca", "8l", 0, 0.1917, 0.2485], ["Ca", "8m", 0.3114, 0, 0.3354], ["Ca", "8n", 0.2758, 0.1774, 0], ["Ga", "2a", 0, 0, 0], ["Ga", "2c", 0.5, 0.5, 0], ["Ge", "4g", 0, 0.3299, 0], ["Ge", "4j", 0.5, 0, 0.1184]], "relaxed_in": "r²SCAN", "starting_structure": "a calculated one from the Alexandria database"}, "values": {"filled_shells": {"Ga 4s": {"electrons_per_atom": 1.7, "centre_eV": -5.39, "lower_mark_eV": -5.8, "upper_mark_eV": -3.1}, "Ga 4p": {"electrons_per_atom": 3.5, "centre_eV": -0.86, "lower_mark_eV": -2.4, "upper_mark_eV": -0.2}, "Ge 4s": {"electrons_per_atom": 1.7, "centre_eV": -7.89, "lower_mark_eV": -9.4, "upper_mark_eV": -4.8}, "Ge 4p": {"electrons_per_atom": 4.0, "centre_eV": -1.65, "lower_mark_eV": -3.3, "upper_mark_eV": -0.5}}, "states_at_the_fermi_level_per_eV_per_atom": 0.5, "mean_states_per_eV_per_atom_in_ranges_from_the_fermi_level": {"−1.5 to 0 eV": 0.72, "−0.3 to 0 eV": 0.61, "0 to 0.3 eV": 0.26, "0 to 1.5 eV": 0.48}, "shares_at_the_fermi_level_percent": {"Ca 3d": 56, "Ga 4p": 18, "Ge 4p": 15, "the rest": 11}, "states_at_the_fermi_level_per_eV_per_atom_of_its_element": {"Ca 3d": 0.42, "Ga 4s": 0.013, "Ga 4p": 0.8, "Ge 4s": 0.007, "Ge 4p": 0.35}}, "ground_state": {"method": "r²SCAN", "program": "our DFT code", "energy_above_hull_meV_per_atom": 96, "magnetic_order": "ferromagnetic", "kind_of_order_is_decided_in_this_method": false}, "notes_on_the_results": {"notes": ["Within 1.5 eV of the Fermi level the density of states, per eV and atom and averaged over about 0.1 eV, is highest (1.04) at −0.50 eV. It stays above half of that from −1.53 to −0.03 eV, which reaches beyond those 1.5 eV. Within 1.5 eV of the Fermi level it is lowest (0.14) at +0.30 eV.", "The remaining notes are on the crystal's structure and ground state.", "The magnetic order is undecided, since a rougher run with opposed spins, which are slight within the atomic spheres, ended near or below parallel spins and wasn't followed up. DFT often gives a metal weak moments that the real one lacks, so this one's may not be real."]}, "run_times": {"this_property": ["Our DFT code, r²SCAN single point with density of states, 4 runs (18 atoms, 10×10×10 k-mesh for the density of states, spin-polarised): from 3.7 min (5×5×5 k-mesh) to 9.0 min (8×8×8 k-mesh) on 16 vCPUs (Intel Xeon), summing to 23 min.", "Of these, the runs added for the analysis of the shells (methods run: r²SCAN) used 2.8 vCPU-hours.", "Of these, the runs added for the analysis of the Fermi level (methods run: r²SCAN) used 3.4 vCPU-hours.", "A calculation may also rest on runs that weren't added for it."]}}